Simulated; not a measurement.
{"formula": "Mg4PdGa", "space_group": "C2/c", "property": "Bader charges", "method": {"name": "r²SCAN, with Bader's analysis of the density", "program": "our DFT code", "known_error": "In our tests on over 100 crystals, our DFT code's and VASP's mean charges of an element differed by 0.01 e in the median, and by about 0.3 e at most, in perchlorates, where our DFT code's match a calculation with all the electrons."}, "notes": ["A Bader charge is not an oxidation state: in a salt it's usually smaller, and in an alloy it also counts how the atoms share the space.", "Our own script averages the atoms' charges, and gives any maximum of the density on a bond between two like atoms of a non-metal or metalloid to those atoms.", "Electrons between the atoms, as in an electride, count as an atom's unless the density has a maximum there."], "values": {"mean_charges_e": {"Mg": 1.4, "Pd": -2.77, "Ga": -2.82}, "mean_basin_volumes_Å3": {"Mg": 8.9, "Pd": 38.2, "Ga": 47.6}}, "structure": {"cell": {"a": 8.15, "b": 12.104, "c": 5.476, "beta": 115.85}, "sites": [["Mg", "8f", 0.1165, 0.1779, 0.073], ["Mg", "8f", 0.2047, 0.4287, 0.3099], ["Pd", "4e", 0, 0.0049, 0.25], ["Ga", "4e", 0, 0.6291, 0.25]], "relaxed_in": "r²SCAN", "starting_structure": "a calculated one from the Alexandria database"}, "ground_state": {"method": "r²SCAN", "program": "our DFT code", "energy_above_hull_meV_per_atom": 63, "magnetic_order": "none"}, "notes_on_the_results": {"notes": ["The remaining notes are on the crystal's structure and ground state.", "The crystal lies 63 meV per atom above another structure of this formula, one from Alexandria in space group I422."]}, "run_times": {"this_property": ["Our DFT code, r²SCAN single point with Bader charges (12 atoms, 360 k-points): 26 s on 16 vCPUs (Intel Xeon)."]}}